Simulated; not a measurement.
{"formula": "Sc3Cr2Mn7", "space_group": "C2", "property": "orbital make-up of the electronic states", "method": {"name": "r²SCAN, with Löwdin's projections of the states", "program": "our DFT code", "known_error": "In our tests on 61 crystals, our DFT code and VASP agreed within 0.05 eV on a centre and 1 point on a share nine times in ten, but another choice of orbitals often changes a share by 10 to 60% of itself, and typically moves a centre by 0.1 eV, or by 0.3 for an early metal's d and 0.7 for a metal's p."}, "notes": ["Our DFT code projects the states on free atoms' orbitals, made orthogonal by Löwdin's method, and our own script averages over energy, so counts and shares are approximate.", "A shell's centre is the mean energy of the middle 80% of its filled states, over all its element's atoms, and its marks are the means around their 10% and 90% points. Its count includes its share of the bonds, so a formally empty shell has one too.", "Energies are from the Fermi level, and states are counted down to −12 eV, or −17 for Sc 3d and Cr 3d. A shell may have gaps between its marks, so its centre is a mean and needn't be a level. Weight in a distant band can pull a mark far out, and the centre too.", "Densities of states are of both spins, and are converged to about 5%, except beside narrow peaks and in dips. Those at the Fermi level are averaged over about 0.1 eV, so beside a steep edge they take in its tail.", "The rest of the states lies in shells that aren't named, such as most elements' outer s, or in no orbital, as between the atoms. Most metals' empty p shells aren't projected on, so their neighbours' counts and shares take in part of that weight.", "The d shell of Sc is wide enough to take in part of the neighbours' states, so its weight in the filled states and at the Fermi level can be too high.", "The remaining notes are on the crystal's structure and ground state.", "r²SCAN puts the magnetic metals Cr, Fe and Co too low in energy beside many of their compounds, so one that has been made can seem unstable, most of all where that element is among its competing phases.", "A non-collinear magnetic order, of which none was calculated, may be lower.", "r²SCAN can give a metal moments that are too large, or that the real one lacks, and can choose the wrong order.", "r²SCAN's large moments on Mn made several metals' volumes over 5% too large in our tests."], "structure": {"cell": {"a": 9.14, "b": 5.245, "c": 8.983, "beta": 109.54}, "sites": [["Sc", "2a", 0, 0, 0], ["Sc", "4c", 0.1439, 0.972, 0.4304], ["Cr", "4c", 0.166, 0.5234, 0.9976], ["Mn", "2b", 0, 0.4943, 0.5], ["Mn", "4c", 0.0791, 0.4559, 0.2431], ["Mn", "4c", 0.1599, 0.2069, 0.749], ["Mn", "4c", 0.1781, 0.7188, 0.7468]], "relaxed_in": "r²SCAN", "starting_structure": "a calculated one from the Alexandria database"}, "values": {"filled_shells": {"Sc 3d": {"electrons_per_atom": 1.9, "centre_eV": -1.45, "lower_mark_eV": -3.8, "upper_mark_eV": -0.2}, "Cr 3d": {"electrons_per_atom": 5.1, "centre_eV": -2.15, "lower_mark_eV": -3.6, "upper_mark_eV": -0.9}, "Mn 3d": {"electrons_per_atom": 5.6, "centre_eV": -3.09, "lower_mark_eV": -4.0, "upper_mark_eV": -1.1}}, "states_at_the_fermi_level_per_eV_per_atom": 0.79, "mean_states_per_eV_per_atom_in_ranges_from_the_fermi_level": {"−1.5 to 0 eV": 0.8, "−0.3 to 0 eV": 0.99, "0 to 0.3 eV": 0.67, "0 to 1.5 eV": 1.1}, "shares_at_the_fermi_level_percent": {"Mn 3d": 37, "Sc 3d": 29, "Cr 3d": 10, "the rest": 24}, "states_at_the_fermi_level_per_eV_per_atom_of_its_element": {"Sc 3d": 0.91, "Cr 3d": 0.46, "Mn 3d": 0.5}}, "ground_state": {"method": "r²SCAN", "program": "our DFT code", "energy_above_hull_meV_per_atom": 72, "magnetic_order": "antiferromagnetic"}, "notes_on_the_results": {"notes": ["Within 1.5 eV of the Fermi level the density of states, per eV and atom and averaged over about 0.1 eV, is highest (1.78) at the upper end of that range. Within 1.5 eV of the Fermi level it is lowest (0.39) at +0.40 eV.", "The remaining notes are on the crystal's structure and ground state.", "The crystal's relaxation began in space group R-3m with 12 atoms in the primitive cell, and didn't keep that symmetry."]}, "run_times": {"this_property": ["Our DFT code, r²SCAN single point with density of states (24 atoms, 140 k-points, 832-point k-mesh for the density of states, spin-polarised): 11 min on 16 vCPUs (Intel Xeon)."]}}